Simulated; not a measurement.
{"formula": "Ca2MgZn3Ge4", "space_group": "P-4m2", "property": "plasma frequency and Fermi velocity", "method": {"name": "r²SCAN", "program": "The DFT code and BoltzTraP2 26.3.1", "known_error": "In our tests on 28 metals, its plasma frequencies missed the measured ones by 13% in the median and were mostly too high, most of all in the magnets Fe and FeSn, at 1.7 and 2.6 times the measured."}, "notes": ["BoltzTraP2 interpolated the bands from 1672 irreducible k-points. The sums over the Fermi surface are at 300 K, without spin–orbit coupling. The plasma frequency is Drude's, unscreened. All electrons are taken to have one mean free path λ, which isn't calculated. Correlations that make electrons heavier are left out."], "structure": {"cell": {"a": 4.282, "c": 10.803}, "sites": [["Ca", "2g", 0, 0.5, 0.2581], ["Mg", "1a", 0, 0, 0], ["Zn", "1b", 0.5, 0.5, 0], ["Zn", "2g", 0, 0.5, 0.6331], ["Ge", "1c", 0.5, 0.5, 0.5], ["Ge", "1d", 0, 0, 0.5], ["Ge", "2g", 0, 0.5, 0.8566]], "relaxed_in": "r²SCAN", "starting_structure": "a calculated one from the Alexandria database"}, "values": {"plasma_frequency_eV": 4.99, "rms_fermi_velocity_1e5_m_per_s": 9.81, "resistivity_times_mean_free_path_1e-16_ohm_m2": 22.0, "lowest_plasma_frequency_eV": 1.39, "highest_plasma_frequency_eV": 6.03, "resistivity_times_mean_free_path_along_best_axis_1e-16_ohm_m2": 15.4, "resistivity_times_mean_free_path_along_worst_axis_1e-16_ohm_m2": 150}, "ground_state": {"method": "r²SCAN", "program": "dft", "energy_above_hull_meV_per_atom": 28, "magnetic_order": "none"}, "notes_on_the_results": {"notes": ["The plasma frequency is 6.03 eV in the ab plane and 1.39 along c, with a root mean square of 4.99. On their own k-mesh, these sums have 0.20 states per eV and atom at the Fermi level.", "The resistivity times λ is 15.4 × 10⁻¹⁶ Ω m² in the ab plane and 150 along c, with a harmonic mean of 22.0."]}, "run_times": {"this_property": ["r²SCAN single point with band energies (10 atoms, 256 k-points, bands at 50 k-points): 20 s on 4 vCPUs (AMD EPYC).", "r²SCAN single point with band energies, 8 runs (10 atoms, 256 k-points): from 9 s (bands at 252 k-points) to 45 s (bands at 1,672 k-points) on 16 vCPUs (AMD EPYC), summing to 3.2 min.", "BoltzTraP2, band interpolation and Boltzmann transport, 5 runs (10 atoms, 5 bands): from 6 s (50 irreducible k-points) to 32 s (1,672 irreducible k-points) on 4 vCPUs (AMD EPYC), summing to 69 s.", "Together these used 57 vCPU-minutes."]}}